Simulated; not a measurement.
{"formula": "Ba2MnScO6", "space_group": "Fm-3m", "property": "magnetic ground state among collinear orders", "method": {"name": "r²SCAN+U (U = 1.7 eV on Mn)", "program": "dft", "known_error": "On oxides and halides with a U in our tests, it told rightly whether a magnet has a net moment or is an antiferromagnet in 158 of 184, missed measured ordered moments by 0.3 μB on average, and gave an order to 10 of 11 that really have none. Its competing phases and elements may have used any of our builds. Put on one zero, their energies agreed within 0.13 meV per atom in nine of ten, but about one magnetic run in fifty ended in another state."}, "notes": ["The moments are spins alone, and a site's is that within a sphere whose radius is about 0.4 of its atom's shortest bond."], "caution": "Some of these results are doubtful; see the notes after them.", "structure": {"cell": {"a": 8.063}, "sites": [["Ba", "8c", 0.25, 0.25, 0.25], ["Mn", "4a", 0, 0, 0], ["Sc", "4b", 0.5, 0.5, 0.5], ["O", "24e", 0.2381, 0, 0]], "relaxed_in": "r²SCAN+U (U = 1.7 eV on Mn)", "starting_structure": "a calculated one from the Alexandria database"}, "values": {"magnetic_order": "ferromagnetic", "kind_of_order_is_decided_in_this_method": true, "net_moment_μB_per_formula_unit": 4.0, "magnetisation_T": 0.36, "site_moments_μB": {"Mn": 2.54, "O": 0.17}, "spin_polarisation_at_fermi_level_percent": -100, "whole_band_gap_of_the_insulating_spin_eV": 2.79, "list_of_orders": [{"order": "parallel spins", "energy_meV_per_magnetic_atom": 0}, {"order": "spins opposed in 1/4 of the Mn–Mn pairs at 5.70 Å", "energy_meV_per_magnetic_atom": 24}, {"order": "spins opposed in 2/3 of the Mn–Mn pairs at 5.70 Å", "energy_meV_per_magnetic_atom": 35}, {"order": "spins opposed in half of the Mn–Mn pairs at 5.70 Å", "energy_meV_per_magnetic_atom": 49}]}, "ground_state": {"method": "r²SCAN+U", "program": "dft", "energy_above_hull_meV_per_atom": 37}, "notes_on_the_results": {"notes": ["By their coarse meshes of k-points, the list's energies can be several meV off.", "The polarisation is averaged over about 0.1 eV, and is negative since it favours the minority spin.", "This is the lowest state found from 12 collinear starts. The list's distances and energies, per Mn, are from rougher runs with fewer k-points, on the structure relaxed from parallel spins. With the two compared states relaxed and with the full k-points, the best other state of short period (spins opposed in 2/3 of the pairs at 5.70 Å) lies 32 meV per Mn higher. An order that turns over less often, as with two layers up and two down, or unevenly, as with one spin in four, lies closer to parallel spins, at +23 meV per Mn with the full k-points, but isn't counted as the best other state. The list leaves out the state without moments, which lies at +2277.", "The Mn ions lie on a symmetry axis and, by a rough count from the net moment, may have their d level partly filled. Uniform strains that split it led to no clearly lower state, but no run started from a Jahn–Teller distortion that alternates from ion to ion. So r²SCAN+U could have missed a gap that needs such a distortion, or an order of the orbitals or charges.", "The electrons with a U may settle in several states, and this is the lowest that a search found in this cell.", "It is a half-metal, with its gap in the majority spin.", "The crystal comes out as a metal with its U, which suits insulators: a U favours moments, and an order of charges or orbitals that would open a gap can be missed."]}}